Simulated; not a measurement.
{"formula": "Bi8Se9", "space_group": "R-3m", "property": "core-level shift in X-ray photoemission", "of": {"line": "Se 3d", "reference": "2H-NbSe₂, in space group 194"}, "method": {"name": "r²SCAN without spin–orbit coupling, with a core electron lifted to the Fermi level on one atom in a supercell of 272 atoms, and the valence electrons relaxed (ΔSCF). Our own script subtracts the reference crystal's result", "program": "VASP 6.6.1", "known_error": "In our tests on 43 lines of metals it missed the measured shifts by 0.3 eV on average, and Pd's and Pt's in intermetallics were about 0.6 too high."}, "notes": ["The sites of Se are numbered as the structure lists them, and a value without a site is the mean over its atoms.", "A positive shift is a higher binding energy than the reference's. The initial-state part is from the level's depth in the ground state, and the screening part is positive where the hole is screened less well than in the reference. Satellites, vibrations and surfaces are left out.", "The level's depth is from the crystal's own cell, and the screening part from two runs of the supercell with the same settings, with the hole and without. There the hole's atom is a species of its own, and the others may have softer PAW files.", "The reference was calculated at its measured structure."], "caution": "The crystal's structure or ground state is in some doubt; see the notes after the results.", "values": {"binding_energy_from_the_fermi_level_eV": 54.11, "binding_energy_shift_eV": 1.01, "initial_state_part_eV": 0.9, "screening_part_eV": 0.11, "binding_energy_from_the_fermi_level_by_site_eV": {"Se1": 54.05, "Se2": 54.12, "Se3": 54.09, "Se4": 54.09, "Se5": 54.16}, "binding_energy_shift_by_site_eV": {"Se1": 0.95, "Se2": 1.02, "Se3": 0.99, "Se4": 0.99, "Se5": 1.06}, "initial_state_part_by_site_eV": {"Se1": 0.74, "Se2": 0.97, "Se3": 0.85, "Se4": 0.87, "Se5": 1.0}, "screening_part_by_site_eV": {"Se1": 0.21, "Se2": 0.05, "Se3": 0.14, "Se4": 0.12, "Se5": 0.06}, "counted_from": "the Fermi level", "reference_counted_from": "the Fermi level"}, "structure": {"cell": {"a": 4.19, "c": 99.802}, "sites": [["Bi", "6c", 0, 0, 0.1154], ["Bi", "6c", 0, 0, 0.1755], ["Bi", "6c", 0, 0, 0.3525], ["Bi", "6c", 0, 0, 0.4106], ["Se", "3a", 0, 0, 0], ["Se", "6c", 0, 0, 0.0621], ["Se", "6c", 0, 0, 0.2367], ["Se", "6c", 0, 0, 0.2989], ["Se", "6c", 0, 0, 0.4643]], "relaxed_in": "r²SCAN+rVV10", "starting_structure": "a calculated one from the Materials Project"}, "ground_state": {"method": "r²SCAN+rVV10", "program": "our DFT code", "energy_above_hull_meV_per_atom": 4, "magnetic_order": "none"}, "notes_on_the_results": {"notes": ["The remaining notes are on the crystal's structure and ground state.", "The ground state's bands, in r²SCAN+rVV10, touch or overlap only slightly, and that functional can close a real gap.", "Spin–orbit coupling takes the ground state's density of states at the Fermi level from 0.04 to 0.09 per eV per atom."]}, "run_times": {"this_property": ["VASP, r²SCAN ground state with its core levels, 2 runs: 56 s (6 atoms, 784 k-points) and 12 min (17 atoms, 256 k-points) on 16 vCPUs (AMD EPYC).", "VASP, r²SCAN ΔSCF core-level binding energy from a ground state and a core-hole run, 6 runs: from 11 min (54 atoms, 3×3×3 k-mesh) to 3.2 h (272 atoms, 4 k-points) on 16 vCPUs, summing to 12 h.", "Together these used 195 vCPU-hours.", "Its runs, timed or not, include those on its reference."]}}